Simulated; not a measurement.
{"formula": "Y4PtIn12", "space_group": "Im-3m", "property": "optical response and colour of a metal", "method": {"name": "r²SCAN", "program": "dft", "known_error": "In our tests on 21 metals, its reflectance near 633 nm missed the measured one by 4 percentage points in the median, but by 19 to 28 in copper, TiN and AuAl₂, and in an earlier test by 38 in VN."}, "notes": ["The spectrum is that of independent particles, without local fields or spin–orbit coupling. The free electrons' damping isn't calculated, but taken as 0.1 eV. The transitions between bands are smeared by 0.1 eV, and their lifetimes, which would smooth peaks and dips, are left out.", "A reflectance is a flat surface's at normal incidence, and the colour is that of its mirror reflection in daylight. They and ε are means over polarisations. The film is free-standing and has that mean ε, and the sunlight is AM1.5G. The sphere is far smaller than the wavelength, and a value for a range is a mean over photon energy. The dip is the lowest clear local minimum from 390 to 750 nm, and its place is only rough.", "The lowest plasmon is taken as the first energy at which ε₁ rises through zero with an ε₂ under 2, or under 5 if that zero is sharp. The strongest peak of energy loss can lie far higher. Over 8 eV ε₁ often grazes zero, so the plasmon can be many eV wide, and another zero could have counted. Its energy hasn't been tested against measurement."], "values": {"unscreened_plasma_energy_of_free_electrons_eV": 3.16, "lowest_plasmon_eV": 12.14, "interband_onset_eV": null, "reflectance_percent": {"450 nm": 64, "550 nm": 67, "633 nm": 64, "650 nm": 63}, "permittivity_at_633_nm": {"ε1": -6.4, "ε2": 29}, "dip_in_reflectance": {"wavelength_nm": 720, "reflectance_percent": 62}, "interband_ε2": {"0.5 eV": 116, "0.75 eV": 62, "1 eV": 63, "1.25 eV": 43, "1.5 eV": 29, "2 eV": 29, "3 eV": 13, "5 eV": 7.0}, "plasmonic_quality_−ε1/ε2_at_633_nm": 0.22, "colour_CIELAB": {"L*": 85, "a*": -1, "b*": 2, "C*": 3}, "sunlight_absorbed_by_an_opaque_piece_percent": 33, "daylight_through_a_10_nm_film_percent": 17, "absorption_of_a_small_sphere_in_water_um2_per_um3": {"400 to 700 nm": 13, "700 to 1350 nm": 3.8}, "mean_interband_ε2_from_800_to_2500_nm": 57}, "structure": {"cell": {"a": 9.357}, "sites": [["Y", "8c", 0.25, 0.25, 0.25], ["Pt", "2a", 0, 0, 0], ["In", "12d", 0.25, 0, 0.5], ["In", "12e", 0.2856, 0, 0]], "relaxed_in": "r²SCAN", "starting_structure": "a guess, made by putting other elements into another crystal's structure, and relaxing or resizing it with learned potentials"}, "ground_state": {"method": "r²SCAN", "program": "dft", "energy_above_hull_meV_per_atom": 50, "magnetic_order": "none"}, "notes_on_the_results": {"notes": ["With the transitions between bands, the lowest plasmon lies at 12.14 eV, where the mean ε₁ rises through zero and ε₂, with the free electrons' part, is 0.30.", "The mean ε₂ of the transitions between bands is already over 1 at 0.3 eV, the lowest energy that is looked at, so no onset is given. A clear window, in which it stays under 1 just above the plasmon, is looked for only where the plasmon lies under 5 eV.", "The absorption of a small sphere of it in water has no strong, clear peak between 0.5 and 5 eV, but rises to 68 μm² per μm³ by 5 eV. The sphere's plasmon needs ε₁ near −3.5 and a small ε₂."]}, "run_times": {"this_property": ["r²SCAN single point with independent-particle optics (17 atoms, 6×6×6 k-mesh, 249 bands, k·p interpolation between the k-points): 2.8 min on 4 vCPUs (Intel Xeon)."]}}